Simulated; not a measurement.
{"formula": "C10H10F6N2Ti", "space_group": "Ibam", "property": "spin–orbit splittings at the band edges", "method": {"name": "r²SCAN with spin–orbit coupling", "program": "dft", "known_error": "In our tests on 11 semiconductors with no atom heavier than tellurium, r²SCAN's split-off energies were typically 5% under the measured ones (in Carrier and Wei, arXiv:cond-mat/0403409), while its gaps are usually too narrow, and its spin splittings have had only one test against measurement (Sakano et al., arXiv:1205.3005)."}, "notes": ["The bands, and so the gap, were made self-consistent with spin–orbit coupling, with no atom moved.", "The crystal has an inversion, which with time reversal keeps every level twofold, so no band's spins are split.", "Coordinates of k are in the reciprocal axes of the conventional cell.", "The remaining notes are on the crystal's structure and ground state.", "In a crystal of molecules, the gap in r²SCAN+rVV10 was typically 35 to 45% narrower than by G₀W₀ in our tests."], "structure": {"cell": {"a": 6.874, "b": 11.772, "c": 13.118}, "sites": [["N", "8g", 0, 0.2064, 0.25], ["H", "8g", 0, 0.119, 0.25], ["H", "16k", 0.1117, 0.4213, 0.0964], ["H", "16k", 0.1153, 0.2089, 0.1041], ["Ti", "4c", 0, 0, 0], ["C", "8g", 0, 0.4376, 0.25], ["C", "16k", 0.0605, 0.3779, 0.1637], ["C", "16k", 0.0634, 0.2609, 0.1663], ["F", "8h", 0, 0, 0.1445], ["F", "8j", 0.1331, 0.8621, 0], ["F", "8j", 0.2367, 0.0779, 0]], "relaxed_in": "r²SCAN+rVV10", "starting_structure": "a measured one from the Crystallography Open Database"}, "values": {"r²SCAN_gap_without_the_coupling_eV": 3.77, "r²SCAN_gap_with_the_coupling_eV": 3.77, "valence_top_at": "zone-boundary point k = (0, 0, 1)", "conduction_bottom_at": "near k = (0.17, 0, 0)", "valence_spin_splitting_meV": 0, "valence_spin_splitting_coefficient_α_eV_Å": 0, "conduction_spin_splitting_meV": 0, "conduction_spin_splitting_coefficient_α_eV_Å": 0}, "ground_state": {"method": "r²SCAN+rVV10", "program": "dft", "energy_above_hull_meV_per_atom": 176, "magnetic_order": "none"}, "notes_on_the_results": {"notes": ["Without the coupling, neither edge is a threefold level that lies clear of the other bands, so no split-off energy is given."]}, "run_times": {"this_property": ["r²SCAN single point (58 atoms, 24 k-points): 14 s on 4 vCPUs (AMD EPYC).", "r²SCAN single point (58 atoms, 96 k-points): 10 s on 16 vCPUs (AMD EPYC).", "r²SCAN single point with band energies, 2 runs (58 atoms, 24 k-points): 8 s (bands at 17 k-points) and 9 s (bands at 35 k-points) on 16 vCPUs (AMD EPYC).", "r²SCAN+SOC single point with band energies (58 atoms, 24 k-points, with a search for the band edges over many further k-points): 17 s on 16 vCPUs (AMD EPYC).", "Together these used 13 vCPU-minutes."]}}